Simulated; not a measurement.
{"formula": "Y7AuS5", "space_group": "Cmcm", "property": "plasma frequency and Fermi velocity", "method": {"name": "r²SCAN", "program": "The DFT code and BoltzTraP2 26.3.1", "known_error": "In our tests on 28 metals, its plasma frequencies missed the measured ones by 13% in the median and were mostly too high, most of all in the magnets Fe and FeSn, at 1.7 and 2.6 times the measured."}, "notes": ["BoltzTraP2 interpolated the bands from 1251 irreducible k-points. The sums over the Fermi surface are at 300 K, without spin–orbit coupling. The plasma frequency is Drude's, unscreened. All electrons are taken to have one mean free path λ, which isn't calculated. Correlations that make electrons heavier are left out."], "structure": {"cell": {"a": 3.898, "b": 12.886, "c": 23.543}, "sites": [["Y", "4c", 0, 0.4698, 0.25], ["Y", "8f", 0, 0.0904, 0.6096], ["Y", "8f", 0, 0.1861, 0.176], ["Y", "8f", 0, 0.3629, 0.5364], ["Au", "4c", 0, 0.7973, 0.25], ["S", "4a", 0, 0, 0], ["S", "8f", 0, 0.2748, 0.0704], ["S", "8f", 0, 0.4526, 0.6406]], "relaxed_in": "r²SCAN", "starting_structure": "a calculated one from the Alexandria database"}, "values": {"plasma_frequency_eV": 3.03, "rms_fermi_velocity_1e5_m_per_s": 4.08, "resistivity_times_mean_free_path_1e-16_ohm_m2": 23.3, "lowest_plasma_frequency_eV": 2.29, "highest_plasma_frequency_eV": 3.73, "resistivity_times_mean_free_path_along_best_axis_1e-16_ohm_m2": 16.1, "resistivity_times_mean_free_path_along_worst_axis_1e-16_ohm_m2": 34.7}, "ground_state": {"method": "r²SCAN", "program": "dft", "energy_above_hull_meV_per_atom": 2, "magnetic_order": "none"}, "notes_on_the_results": {"notes": ["The plasma frequency is 3.73 eV along a, 2.89 along b and 2.29 along c, with a root mean square of 3.03. On their own k-mesh, these sums have 0.48 states per eV and atom at the Fermi level.", "The resistivity times λ is 16.1 × 10⁻¹⁶ Ω m² along a, 26.4 along b and 34.7 along c, with a harmonic mean of 23.3."]}, "run_times": {"this_property": ["r²SCAN single point with band energies, 10 runs (26 atoms, 80 k-points): from 25 s (bands at 44 k-points) to 2.1 min (bands at 626 k-points) on 16 vCPUs (AMD EPYC), summing to 12 min.", "BoltzTraP2, band interpolation and Boltzmann transport, 5 runs (26 atoms, 12 bands): from 4 s (44 irreducible k-points) to 10 s (1,251 irreducible k-points) on 4 vCPUs (AMD EPYC), summing to 27 s.", "Together these used 3.1 vCPU-hours."]}}